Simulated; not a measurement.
{"formula": "Ba6MgAl2", "space_group": "Immm", "property": "orbital make-up of the electronic states", "method": {"name": "r²SCAN, with Löwdin's projections of the states", "program": "our DFT code", "known_error": "In our tests on 61 crystals, our DFT code and VASP agreed within 0.05 eV on a centre and 1 point on a share nine times in ten, but another choice of orbitals often changes a share by 10 to 60% of itself, and typically moves a centre by 0.1 eV, or by 0.3 for an early metal's d and 0.7 for a metal's p."}, "notes": ["Our DFT code projects the states on free atoms' orbitals, made orthogonal by Löwdin's method, and our own script averages over energy, so counts and shares are approximate.", "A shell's centre is the mean energy of the middle 80% of its filled states, over all its element's atoms, and its marks are the means around their 10% and 90% points. Its count includes its share of the bonds, so a formally empty shell has one too.", "Energies are from the Fermi level, and states are counted down to −17 eV. A shell may have gaps between its marks, so its centre is a mean and needn't be a level. Weight in a distant band can pull a mark far out, and the centre too.", "Densities of states are of both spins, and are converged to about 5%, except beside narrow peaks and in dips. Those at the Fermi level are averaged over about 0.1 eV, so beside a steep edge they take in its tail.", "The rest of the states lies in shells that aren't named, such as most elements' outer s, or in no orbital, as between the atoms. Most metals' empty p shells aren't projected on, so their neighbours' counts and shares take in part of that weight.", "The empty d shell of Ba is projected on for the shares, and not for the counts.", "The d shell of Ba is wide enough to take in part of the neighbours' states, so its weight at the Fermi level can be too high.", "These states are calculated without spin–orbit coupling, which would split Ba 5p."], "caution": "The crystal's structure or ground state is in some doubt; see the notes after the results.", "values": {"filled_shells": {"Ba 5p": {"electrons_per_atom": 6.0, "centre_eV": -14.5, "lower_mark_eV": -14.8, "upper_mark_eV": -14.3}, "Al 3p": {"electrons_per_atom": 3.1, "centre_eV": -1.08, "lower_mark_eV": -4.4, "upper_mark_eV": -0.3}}, "states_at_the_fermi_level_per_eV_per_atom": 0.72, "mean_states_per_eV_per_atom_in_ranges_from_the_fermi_level": {"−1.5 to 0 eV": 0.85, "−0.3 to 0 eV": 0.78, "0 to 0.3 eV": 1.07, "0 to 1.5 eV": 1.29}, "shares_at_the_fermi_level_percent": {"Ba 5d": 58, "Al 3p": 21, "the rest": 21}, "states_at_the_fermi_level_per_eV_per_atom_of_its_element": {"Ba 5d": 0.62, "Al 3p": 0.68}}, "structure": {"cell": {"a": 11.392, "b": 11.811, "c": 12.675}, "sites": [["Ba", "8l", 0, 0.2995, 0.3186], ["Ba", "8m", 0.2083, 0, 0.2358], ["Ba", "8n", 0.1852, 0.2797, 0], ["Mg", "2a", 0, 0, 0], ["Mg", "2c", 0.5, 0.5, 0], ["Al", "4e", 0.3805, 0, 0], ["Al", "4j", 0.5, 0, 0.3961]], "relaxed_in": "r²SCAN", "starting_structure": "a calculated one from the Alexandria database"}, "ground_state": {"method": "r²SCAN", "program": "our DFT code", "energy_above_hull_meV_per_atom": 49, "magnetic_order": "ferromagnetic"}, "notes_on_the_results": {"notes": ["Within 1.5 eV of the Fermi level the density of states, per eV and atom and averaged over about 0.1 eV, is highest (1.47) at +0.50 eV. Within 1.5 eV of the Fermi level it is lowest (0.51) at −1.35 eV.", "The remaining notes are on the crystal's structure and ground state.", "DFT often gives a metal weak moments that the real one lacks, so this one's may not be real."]}, "run_times": {"this_property": ["Our DFT code, r²SCAN single point with density of states, 2 runs (18 atoms, 5×5×5 k-mesh, 8×8×8 k-mesh for the density of states, spin-polarised): 3.4 to 3.6 min each on 16 vCPUs (AMD EPYC).", "Of these, the runs added for the analysis of the shells (methods run: r²SCAN) used 55 vCPU-minutes.", "Of these, the runs added for the analysis of the Fermi level (methods run: r²SCAN) used 58 vCPU-minutes.", "A calculation may also rest on runs that weren't added for it."]}}